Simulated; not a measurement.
{"formula": "Rb6HBr3Cl2", "space_group": "C2/m", "property": "band gap", "method": {"name": "HSE06, without phonons or spin–orbit coupling, but for the values that name the coupling", "program": "dft"}, "notes": ["Coordinates of k are in the reciprocal axes of the conventional cell."], "values": {"band_gap_eV": 4.59, "gap_type": "indirect", "valence_top_at": "zone-boundary point k = (0, 0, 0.5)", "conduction_bottom_at": "Γ", "least_direct_gap_eV": 4.71, "least_direct_gap_at": "Γ", "band_gap_with_spin_orbit_eV": 4.59}, "structure": {"cell": {"a": 8.111, "b": 14.037, "c": 8.123, "beta": 109.48}, "sites": [["Rb", "4i", 0.2439, 0, 0.7667], ["Rb", "8j", 0.2374, 0.1608, 0.2304], ["H", "2a", 0, 0, 0], ["Br", "2d", 0, 0.5, 0.5], ["Br", "4h", 0, 0.1709, 0.5], ["Cl", "4g", 0, 0.3341, 0]], "relaxed_in": "r²SCAN+rVV10", "starting_structure": "a calculated one from the Alexandria database"}, "ground_state": {"method": "r²SCAN+rVV10", "program": "dft", "energy_above_hull_meV_per_atom": 15, "band_gap_eV": 3.97, "magnetic_order": "none"}, "notes_on_the_results": {"notes": ["Spin–orbit coupling doesn't change the gap in r²SCAN on this structure, and so is taken not to change HSE06's."], "on_the_method": {"known_error": "In our tests on ten ionic halides to which it gave 4 to 6 eV, HSE06 was 1.1 to 2.6 eV narrower than the measured band gap."}}, "run_times": {"this_property": ["HSE06 single point with band energies (12 atoms, 18 k-points, bands at 5 k-points): 16 s on 16 vCPUs (Intel Xeon).", "r²SCAN single point, 2 runs (12 atoms): 10 s (3×3×3 k-mesh) and 29 s (100 k-points) on 4 vCPUs (Intel Xeon).", "r²SCAN single point with band energies, 2 runs (12 atoms, 3×3×3 k-mesh): 10 s (bands at 44 k-points) and 21 s (bands at 75 k-points) on 16 vCPUs (Intel Xeon).", "r²SCAN+SOC single point with band energies (12 atoms, 3×3×3 k-mesh, with a search for the band edges over many further k-points): 13 s on 16 vCPUs (Intel Xeon).", "Together these used 19 vCPU-minutes.", "Of these, the runs added for a study of the band edges with spin–orbit coupling (methods run: r²SCAN, r²SCAN+SOC) used 14 vCPU-minutes.", "A calculation may also rest on runs that weren't added for it."]}}